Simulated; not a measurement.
{"material": "amorphous Ge₁₈Se₈₂", "family": "infrared chalcogenide glasses", "design": {"base": "Se", "second": "Ge", "second_percent": 18, "third": null, "third_percent": 0, "fourth": null, "fourth_percent": 0}, "nominal_atomic_percent": {"Ge": 18.0, "Se": 82.0}, "method": "One cell of this glass, which learned potentials quenched from the melt and DFT then relaxed. One cell's values scatter about the glass's. The melts were cooled under a load, which was chosen to bring six trial glasses near their measured densities. So fast a quench leaves more disorder than a real glass has, and the composition may really crystallise or unmix. VASP then calculated the cells in r²SCAN+rVV10 at one k-point, without spin. A cell counts as relaxed if no force is over 0.15 eV/Å. A learned potential proposes how the ions follow a strain or a field, and directions in which it slides are pinned. That can leave one cell's modulus a fifth too high. The moduli are Voigt's averages, an upper bound. Neighbours are counted within 0.4 Å of the sum of their covalent radii but not across four-membered rings, and their means are over the atoms. The mean bond length averages each kind of bond's median. The formation energy is from the elements' crystals and molecules, whose runs had their own cutoff and k-meshes, with no correction. The electrons' responses are plain r²SCAN's. The spectrum is of independent electrons on a finer mesh, with the empty bands raised by HSE06's shift. Tauc's line is fitted where α is 100,000 to 400,000 per cm. The index is at 1550 nm, from that spectrum alone. The index leaves out the defects' absorption, below the Tauc gap or under 0.25 eV in r²SCAN. A nearly gapless cell's index can be a fifth from the others'.", "check_against_measurements": {"summary": "Against measurements on chalcogenide films and glasses, this method's mean error, and its root-mean-square error in a change, were: density 3% low and 4% (32 cases, and 1 with no value); Young's modulus 14% low and 20% (32 cases); index 7% high and 11% (18 cases); dielectric constant κ 4% high and 24% (8 cases, and 2 with no value); Tauc gap 22% low and 29% (27 cases). Over amorphous materials of all sorts, they were 1% high and 2% for 50 bond lengths, and 1% high and 13% for 53 coordination numbers. Between like materials the Tauc gap did no better than predicting no change. There were too few cases to judge dielectric constant κ. No formation energy or thermal conductivity was compared.", "properties": {"density": {"bar": "met", "least_change_taken_as_resolved": "10%"}, "Young's modulus": {"bar": "missed, with an error in a change of 20%, against a bar of 13% and 44% for predicting no change", "least_change_taken_as_resolved": "22%"}, "refractive index": {"bar": "missed, with an error in a change of 11%, against a bar of 3.5% and 22% for predicting no change", "least_change_taken_as_resolved": "13%"}, "mean bond length": {"bar": "missed, with an error in a change of 2.7% among films, against a bar of 2% and 22% for predicting no change", "least_change_taken_as_resolved": "4%"}, "mean coordination number": {"bar": "missed, with an error in a change of 13% (15% among films), against a bar of 10% and 69% for predicting no change", "least_change_taken_as_resolved": "17%"}}, "failed": {"Tauc gap, between like materials": "an error in a change of 29%, against a bar of 9% and 24% for predicting no change"}}, "atoms_in_the_cell": {"Ge": 18, "Se": 82}, "density_g_per_cm3": 4.262, "youngs_modulus_gpa": 14.155, "mean_coordination": 2.36, "mean_bond_length_angstrom": 2.373, "formation_energy_ev_per_atom": -0.073, "bulk_modulus_gpa": 11.7, "shear_modulus_gpa": 5.451, "failures": [], "structure_from_the_learned_potential": {"cubic_cell_side_angstrom": 14.506, "positions_angstrom": {"Ge": [[0.468, 2.726, 3.901], [0.382, 9.472, 12.093], [5.773, 4.467, 8.792], [11.418, 6.658, 2.657], [14.456, 7.59, 9.117], [5.3, 9.996, 0.806], [1.974, 3.115, 0.72], [5.257, 4.657, 1.499], [13.752, 9.103, 4.044], [11.38, 14.131, 13.675], [6.437, 7.757, 7.463], [1.727, 9.168, 6.408], [10.102, 12.63, 10.71], [9.702, 12.345, 7.206], [12.072, 7.362, 11.426], [6.762, 11.179, 11.841], [10.163, 6.773, 14.277], [1.592, 10.835, 0.53]], "Se": [[9.061, 11.37, 12.441], [6.805, 2.003, 4.285], [5.933, 4.895, 12.312], [13.242, 0.319, 0.482], [7.797, 3.803, 11.408], [12.829, 2.036, 4.663], [11.874, 4.033, 5.504], [4.86, 5.987, 7.249], [8.103, 0.112, 3.873], [12.913, 10.105, 6.051], [6.573, 6.587, 0.974], [2.811, 5.562, 4.094], [0.382, 11.085, 6.809], [11.077, 13.495, 2.686], [5.767, 12.648, 3.356], [5.02, 4.817, 3.875], [0.074, 3.897, 1.893], [1.658, 8.977, 4.044], [10.669, 3.499, 7.445], [12.909, 13.627, 7.942], [7.106, 8.247, 9.711], [6.532, 10.594, 9.564], [3.309, 5.002, 0.193], [5.472, 13.153, 12.15], [6.965, 14.216, 13.691], [12.092, 7.599, 9.077], [6.818, 10.733, 2.593], [11.653, 2.828, 12.432], [10.634, 11.096, 8.983], [0.244, 11.862, 2.192], [8.198, 7.193, 5.933], [12.207, 13.13, 11.682], [0.781, 7.069, 7.009], [4.497, 7.857, 1.414], [10.102, 8.662, 2.824], [6.271, 1.942, 13.331], [1.135, 2.596, 13.052], [0.472, 0.378, 13.419], [7.963, 5.175, 9.448], [9.82, 8.802, 6.353], [10.173, 12.67, 0.651], [1.862, 7.894, 13.055], [4.66, 13.257, 8.169], [0.985, 11.601, 12.868], [11.178, 14.003, 6.343], [3.72, 11.76, 0.895], [10.048, 4.697, 2.865], [6.031, 9.337, 13.139], [2.494, 0.541, 10.461], [2.786, 12.892, 9.496], [12.93, 10.359, 2.184], [6.229, 2.492, 1.163], [3.85, 13.952, 6.052], [5.434, 9.577, 6.321], [9.325, 8.85, 0.594], [0.426, 2.064, 7.637], [13.522, 5.534, 12.044], [9.042, 10.87, 5.452], [7.854, 13.572, 8.055], [6.032, 2.272, 7.929], [9.898, 1.359, 12.962], [0.737, 5.762, 10.432], [12.102, 4.156, 9.182], [9.84, 6.833, 11.955], [2.565, 1.971, 8.627], [1.264, 8.488, 0.732], [13.085, 6.804, 4.27], [0.305, 14.335, 6.862], [9.049, 4.836, 0.668], [1.342, 0.606, 3.256], [4.339, 4.189, 10.701], [1.8, 3.948, 5.474], [3.15, 1.46, 2.0], [3.59, 9.74, 7.765], [0.77, 9.713, 9.794], [12.391, 6.588, 0.514], [7.607, 2.902, 6.295], [3.73, 12.149, 4.593], [10.1, 1.074, 2.962], [12.576, 9.358, 12.569], [9.018, 0.069, 9.842], [12.599, 2.187, 10.363]]}}, "structure_relaxed_by_dft": {"cubic_cell_side_angstrom": 14.475, "positions_angstrom": {"Ge": [[0.551, 2.711, 3.911], [0.348, 9.418, 12.028], [5.787, 4.472, 8.718], [11.365, 6.626, 2.667], [14.321, 7.659, 9.027], [5.309, 10.016, 0.81], [2.025, 3.097, 0.694], [5.327, 4.632, 1.415], [13.702, 9.033, 4.015], [11.343, 14.093, 13.764], [6.478, 7.762, 7.387], [1.75, 9.04, 6.312], [10.092, 12.665, 10.812], [9.652, 12.422, 7.301], [11.972, 7.42, 11.377], [6.732, 11.2, 11.777], [10.163, 6.826, 14.256], [1.603, 10.752, 0.53]], "Se": [[8.999, 11.357, 12.488], [6.673, 1.889, 4.271], [5.991, 4.935, 12.218], [13.147, 0.443, 0.617], [7.842, 3.831, 11.345], [12.86, 1.96, 4.598], [11.813, 3.922, 5.448], [4.909, 5.986, 7.146], [8.067, 0.013, 4.021], [12.934, 10.145, 6.006], [6.645, 6.58, 0.945], [2.906, 5.563, 4.002], [0.508, 11.002, 6.747], [11.044, 13.469, 2.804], [5.77, 12.641, 3.406], [5.104, 4.794, 3.796], [0.155, 3.901, 1.906], [1.64, 8.838, 3.94], [10.662, 3.396, 7.411], [12.925, 13.527, 7.9], [7.162, 8.267, 9.617], [6.525, 10.611, 9.487], [3.365, 4.971, 0.129], [5.453, 13.196, 12.053], [6.856, 14.158, 13.723], [11.953, 7.607, 9.018], [6.841, 10.743, 2.578], [11.662, 2.774, 12.461], [10.609, 11.147, 9.053], [0.174, 11.807, 2.124], [8.262, 7.264, 5.86], [12.218, 13.099, 11.788], [0.742, 6.978, 6.984], [4.551, 7.862, 1.426], [10.092, 8.658, 2.862], [6.283, 1.967, 13.248], [1.136, 2.514, 13.027], [0.464, 0.33, 13.602], [8.0, 5.145, 9.33], [9.828, 8.9, 6.386], [10.116, 12.653, 0.772], [1.738, 7.76, 13.004], [4.617, 13.269, 8.074], [1.099, 11.506, 12.807], [11.117, 14.102, 6.462], [3.684, 11.729, 1.044], [9.994, 4.664, 2.818], [5.93, 9.379, 13.062], [2.215, 0.331, 10.43], [2.823, 12.691, 9.405], [12.849, 10.288, 2.155], [6.414, 2.506, 1.105], [3.696, 13.908, 5.975], [5.448, 9.581, 6.257], [9.323, 8.89, 0.62], [0.425, 1.99, 7.499], [13.407, 5.573, 11.946], [8.985, 10.964, 5.521], [7.834, 13.665, 8.18], [6.013, 2.262, 7.883], [9.862, 1.336, 12.979], [0.715, 5.933, 10.429], [12.013, 4.084, 9.191], [9.749, 6.893, 11.942], [2.465, 1.846, 8.713], [1.241, 8.419, 0.732], [12.946, 6.759, 4.386], [0.308, 14.221, 6.729], [9.046, 4.864, 0.588], [1.45, 0.603, 3.248], [4.379, 4.166, 10.636], [1.924, 3.958, 5.422], [3.243, 1.506, 2.008], [3.596, 9.638, 7.692], [0.667, 9.777, 9.717], [12.385, 6.592, 0.528], [7.525, 2.924, 6.195], [3.671, 12.079, 4.545], [10.021, 1.061, 3.115], [12.503, 9.398, 12.53], [9.002, 0.161, 9.988], [12.584, 2.122, 10.407]]}}, "run_times": ["melt and quench on a learned NEP in LAMMPS, and an anneal on PET-MAD-S 1.6, 6 runs (100 atoms): 1,032 to 1,072 s each on 4 vCPUs (AMD EPYC).", "r²SCAN+rVV10 relaxation in VASP, 6 runs (100 atoms): 408 to 2,703 s each on 16 vCPUs (AMD EPYC).", "r²SCAN response to a field in VASP, 3 runs (100 atoms): 1,478 to 2,000 s each on 16 vCPUs (AMD EPYC).", "r²SCAN+rVV10 force constants in VASP, 3 runs (100 atoms): 416 to 519 s each on 16 vCPUs (AMD EPYC, Intel Xeon).", "r²SCAN+rVV10 elastic constants in VASP, 5 runs (100 atoms): 736 to 1,373 s each on 16 vCPUs (AMD EPYC, Intel Xeon).", "HSE06 levels in VASP, 4 runs (100 atoms): 178 to 363 s each on 16 vCPUs (AMD EPYC, Intel Xeon).", "r²SCAN optical spectrum in VASP, 4 runs (100 atoms): 428 to 745 s each on 16 vCPUs (AMD EPYC).", "r²SCAN response to a field in VASP, with no result: 55 s on 16 vCPUs (Intel Xeon).", "r²SCAN+rVV10 elastic constants in VASP, with no result: 737 s on 16 vCPUs (Intel Xeon)."]}